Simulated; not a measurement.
{"formula": "Zr2Mn17", "space_group": "Cm", "property": "altermagnetism and spin splitting", "method": {"name": "r²SCAN", "program": "dft", "known_error": "Its classing of a given order agreed with a second analysis for all 137 antiferromagnets in our tests, so it is as sure as the calculated order and structure."}, "notes": ["These values belong to the calculated collinear order, which may well not be the real one, and another order would have others.", "The remaining notes are on the crystal's structure and ground state.", "A non-collinear magnetic order, of which none was calculated, may be lower.", "r²SCAN can give a metal moments that are too large, or that the real one lacks, and can choose the wrong order.", "r²SCAN's large moments on Mn made several metals' volumes over 5% too large in our tests."], "caution": "The crystal's structure or ground state is in some doubt; see the notes after the results.", "values": {"is_altermagnet": false, "largest_spin_moment_within_a_sphere_μB": 3.72}, "structure": {"cell": {"a": 9.972, "b": 8.9, "c": 6.678, "beta": 99.34}, "sites": [["Zr", "2a", 0, 0, 0], ["Zr", "2a", 0.2958, 0, 0.7102], ["Mn", "2a", 0.0037, 0, 0.5034], ["Mn", "2a", 0.3023, 0, 0.2182], ["Mn", "2a", 0.5653, 0, 0.4894], ["Mn", "2a", 0.6733, 0, 0.8902], ["Mn", "2a", 0.757, 0, 0.2736], ["Mn", "4b", 0.0015, 0.3467, 0.047], ["Mn", "4b", 0.0609, 0.2488, 0.718], ["Mn", "4b", 0.1411, 0.2066, 0.3571], ["Mn", "4b", 0.2557, 0.2503, 0.0097], ["Mn", "4b", 0.3123, 0.3466, 0.6546], ["Mn", "4b", 0.4003, 0.2366, 0.3652]], "relaxed_in": "r²SCAN", "starting_structure": "a calculated one from the Alexandria database"}, "ground_state": {"method": "r²SCAN", "program": "dft", "energy_above_hull_meV_per_atom": 79, "magnetic_order": "antiferromagnetic", "kind_of_order_is_decided_in_this_method": false}, "notes_on_the_results": {"notes": ["In the calculated order, spins are opposed in all of the Mn10–Mn11 pairs at 2.45 Å and in all of the Mn4–Mn9 pairs at 2.46 Å. An element's sites are numbered as they come in the structure. The real crystal's pattern can be another.", "It isn't an altermagnet, since a translation takes one spin's atoms to the other's, which makes the two spins' bands the same at every k-point. None of the orders that were searched is one.", "The remaining notes are on the crystal's structure and ground state.", "The crystal's relaxation began in space group R-3m with 19 atoms in the primitive cell, and didn't keep that symmetry.", "The magnetic order is undecided, since the lowest states are too close to rank with confidence."]}}